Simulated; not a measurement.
{"formula": "Sr2Bi2O5", "space_group": "P2_1/m", "property": "phonon spectrum", "method": {"name": "harmonic phonons by finite displacements in r²SCAN", "program": "The DFT code for the forces and phonopy 4.13 for the interpolation, with our own scripts for the force constants and sums", "known_error": "In our tests of r²SCAN on insulators without moments, the highest optical frequency at Γ, without any longitudinal shift, was typically 1.3% from the measured one (91 crystals) and the entropy at 298 K 1.2% (62), with nine in ten within about 6 and 4%, but one soft polar mode was 30% too low."}, "notes": ["The force constants are from frozen waves at 8 distinct wavevectors, on a superlattice that is at least 12 Å across.", "The LO–TO splitting is from Born charges and ε∞ found by perturbation theory with r²SCAN.", "The optical frequencies at Γ are without the shift of the longitudinal modes.", "The sums over the modes are given whether or not the crystal survives to each temperature, and leave out anharmonicity and thermal expansion.", "An instability between the calculated wavevectors could be missed, as could a weak one to a uniform strain.", "The Debye temperature is that of a Debye spectrum with the same mean frequency, and can lie far from the usual one, which rests on the sound waves.", "The dispersion's lines are in the reciprocal axes of the conventional cell, and run from Γ up to the wave that doubles the primitive cell. A point with * is interpolated, which is least sure for the lowest branches, and can make a real mode imaginary. At ζ = 0 the longitudinal modes have their shift for that direction.", "Wavevectors q are in the reciprocal axes of the conventional cell.", "The vibrations are calculated without spin–orbit coupling, which can shift them with such heavy atoms."], "values": {"has_imaginary_modes": false, "highest_frequency_cm-1": 668, "optical_frequencies_at_gamma_cm-1": [42, 64, 65, 68, 71, 87, 89, 89, 103, 113, 122, 123, 126, 127, 131, 133, 141, 146, 150, 158, 174, 181, 182, 185, 190, 208, 216, 225, 250, 253, 254, 274, 276, 278, 285, 319, 319, 330, 347, 364, 378, 522, 525, 534, 545, 549, 557, 615, 624, 633, 652], "highest_longitudinal_frequency_at_gamma_cm-1": 668, "frequencies_at_zone_boundary_cm-1": {"q = (1/2, 0, 0)": [31, 41, 48, 50, 50, 57, 66, 69, 81, 83, 90, 91, 112, 116, 122, 127, 131, 133, 138, 147, 148, 165, 171, 172, 178, 181, 182, 195, 197, 221, 224, 251, 251, 258, 270, 274, 279, 296, 315, 328, 352, 369, 370, 393, 525, 528, 535, 543, 550, 551, 616, 633, 655, 665], "q = (0, 0, 1/2)": [36, 39, 42, 46, 63, 68, 78, 79, 81, 83, 101, 114, 114, 115, 122, 124, 129, 133, 138, 138, 151, 152, 162, 165, 168, 174, 182, 186, 209, 213, 245, 246, 263, 263, 276, 278, 279, 303, 319, 326, 341, 351, 357, 373, 528, 534, 551, 554, 556, 584, 611, 633, 653, 654], "q = (0, 1/2, 0)": [40, 40, 55, 55, 62, 62, 71, 71, 77, 77, 93, 93, 109, 109, 118, 118, 133, 133, 144, 144, 164, 164, 171, 171, 178, 178, 216, 216, 236, 236, 241, 241, 254, 254, 277, 277, 286, 286, 326, 326, 331, 331, 352, 352, 525, 525, 559, 559, 609, 609, 621, 621, 631, 631], "q = (1/2, 1/2, 0)": [43, 43, 44, 44, 60, 60, 74, 74, 90, 90, 92, 92, 110, 110, 120, 120, 134, 134, 138, 138, 154, 154, 177, 177, 187, 187, 217, 217, 239, 239, 243, 243, 256, 256, 273, 273, 289, 289, 311, 311, 339, 339, 354, 354, 525, 525, 559, 559, 592, 592, 621, 621, 634, 634], "q = (1/2, 1/2, 1/2)": [43, 43, 57, 57, 69, 69, 80, 80, 82, 82, 103, 103, 114, 114, 125, 125, 140, 140, 142, 142, 147, 147, 164, 164, 176, 176, 214, 214, 235, 235, 255, 255, 264, 264, 274, 274, 288, 288, 310, 310, 330, 330, 353, 353, 532, 532, 572, 572, 593, 593, 611, 611, 644, 644], "q = (1/2, 0, 1/2)": [46, 47, 50, 56, 64, 67, 69, 76, 77, 80, 94, 97, 114, 118, 127, 129, 134, 140, 142, 147, 151, 154, 158, 166, 167, 169, 179, 188, 198, 219, 243, 243, 263, 265, 267, 273, 279, 293, 317, 328, 358, 358, 360, 377, 533, 537, 542, 550, 553, 565, 628, 638, 652, 655], "q = (0, 1/2, 1/2)": [54, 54, 61, 61, 65, 65, 70, 70, 79, 79, 98, 98, 110, 110, 133, 133, 141, 141, 143, 143, 151, 151, 160, 160, 165, 165, 216, 216, 234, 234, 258, 258, 264, 264, 268, 268, 286, 286, 324, 324, 334, 334, 344, 344, 531, 531, 585, 585, 593, 593, 605, 605, 644, 644]}, "dispersion_cm-1": {"(ζ, 0, 0)": {"ζ = 0": [0, 0, 0, 42, 64, 65, 68, 71, 87, 89, 89, 103, 113, 123, 123, 126, 127, 131, 133, 141, 148, 150, 174, 175, 181, 184, 185, 190, 208, 216, 225, 250, 253, 254, 274, 276, 278, 293, 319, 330, 340, 364, 378, 399, 522, 525, 534, 545, 549, 557, 616, 633, 652, 668], "ζ = 1/4*": [22, 25, 34, 40, 60, 65, 67, 69, 85, 88, 91, 92, 114, 114, 123, 127, 128, 132, 141, 144, 148, 155, 173, 175, 181, 182, 184, 191, 202, 220, 225, 250, 252, 256, 271, 274, 279, 300, 314, 329, 346, 363, 377, 395, 524, 524, 535, 544, 550, 554, 616, 633, 653, 666], "ζ = 1/2": [31, 41, 48, 50, 50, 57, 66, 69, 81, 83, 90, 91, 112, 116, 122, 127, 131, 133, 138, 147, 148, 165, 171, 172, 178, 181, 182, 195, 197, 221, 224, 251, 251, 258, 270, 274, 279, 296, 315, 328, 352, 369, 370, 393, 525, 528, 535, 543, 550, 551, 616, 633, 655, 665]}, "(0, ζ, 0)": {"ζ = 0": [0, 0, 0, 42, 64, 65, 68, 71, 87, 89, 89, 107, 113, 123, 123, 126, 127, 131, 133, 141, 146, 152, 158, 174, 181, 182, 190, 197, 216, 225, 243, 250, 253, 254, 274, 278, 278, 285, 319, 319, 330, 347, 364, 378, 525, 534, 545, 549, 557, 615, 624, 633, 634, 652], "ζ = 1/4*": [25, 30, 43, 54, 56, 65, 72, 75, 78, 82, 92, 102, 105, 114, 118, 126, 129, 132, 140, 147, 149, 158, 161, 178, 180, 183, 198, 209, 224, 230, 242, 246, 254, 255, 276, 276, 285, 286, 318, 324, 328, 340, 356, 370, 524, 529, 553, 554, 575, 616, 626, 627, 630, 645], "ζ = 1/2": [40, 40, 55, 55, 62, 62, 71, 71, 77, 77, 93, 93, 109, 109, 118, 118, 133, 133, 144, 144, 164, 164, 171, 171, 178, 178, 216, 216, 236, 236, 241, 241, 254, 254, 277, 277, 286, 286, 326, 326, 331, 331, 352, 352, 525, 525, 559, 559, 609, 609, 621, 621, 631, 631]}, "(0, 0, ζ)": {"ζ = 0": [0, 0, 0, 42, 64, 65, 68, 71, 89, 89, 89, 103, 113, 123, 123, 126, 127, 131, 133, 141, 146, 150, 159, 174, 181, 182, 185, 190, 208, 216, 225, 250, 254, 274, 276, 277, 278, 301, 319, 322, 330, 348, 365, 378, 522, 534, 545, 549, 557, 575, 619, 633, 652, 653], "ζ = 1/4*": [21, 22, 40, 50, 60, 60, 74, 74, 85, 87, 101, 102, 117, 119, 124, 126, 128, 132, 133, 140, 144, 156, 157, 171, 175, 179, 184, 188, 208, 214, 233, 250, 258, 269, 277, 278, 278, 303, 318, 325, 334, 349, 362, 376, 524, 540, 543, 552, 557, 579, 615, 638, 645, 657], "ζ = 1/2": [36, 39, 42, 46, 63, 68, 78, 79, 81, 83, 101, 114, 114, 115, 122, 124, 129, 133, 138, 138, 151, 152, 162, 165, 168, 174, 182, 186, 209, 213, 245, 246, 263, 263, 276, 278, 279, 303, 319, 326, 341, 351, 357, 373, 528, 534, 551, 554, 556, 584, 611, 633, 653, 654]}}, "density_of_states": {"bin_width_cm-1": 40, "percent_of_modes": [2, 14, 11, 14, 9, 6, 11, 5, 7, 2, 0, 0, 0, 7, 4, 5, 3]}, "mean_frequency_cm-1": 254, "mean_frequency_by_element_cm-1": {"Sr": 138, "Bi": 114, "O": 357}, "debye_temperature_of_the_mean_frequency_K": 488, "widest_gap_cm-1": 124, "branch_groups": [{"branches": 44, "range_cm-1": [0, 398], "kinetic_energy_percent": {"O": 47, "Sr": 27, "Bi": 26}}, {"branches": 10, "range_cm-1": [522, 668], "kinetic_energy_percent": {"O": 95}}], "zero_point_energy_meV_per_atom": 47.3, "vibrational_free_energy_meV_per_atom": {"50 K": 47, "100 K": 43, "200 K": 27, "298 K": 1, "600 K": -116, "1000 K": -329}, "vibrational_entropy_J_per_K_mol_atoms": {"50 K": 3.6, "100 K": 10.0, "200 K": 20.8, "298 K": 28.8, "600 K": 44.7, "1000 K": 57.1}, "isochoric_heat_capacity_J_per_K_mol_atoms": {"50 K": 6.2, "100 K": 12.4, "200 K": 18.6, "298 K": 21.3, "600 K": 23.9, "1000 K": 24.5}, "isochoric_specific_heat_at_298_K_J_per_g_K": 0.285, "mean_on_site_force_constant_N_per_m": {"Sr": 111, "Bi": 322, "O": 148}, "rms_displacement_along_one_axis_at_298_K_Å": {"Sr": 0.092, "Bi": 0.093, "O": 0.114}, "rms_displacement_along_one_axis_at_0_K_Å": {"Sr": 0.041, "Bi": 0.033, "O": 0.064}, "rms_displacement_by_axis_at_298_K_Å": {"Sr": {"a": 0.103, "b": 0.084, "c": 0.087}, "Bi": {"a": 0.096, "b": 0.092, "c": 0.09}, "O": {"a": 0.118, "b": 0.112, "c": 0.11}}}, "measured": ["Measured on Sr2Bi2O5 (phase not stated): heat capacity 201.9 J/(mol K) (298.15 K).", "Measured on Sr2Bi2O5 (phase not stated): standard entropy 261.2 J/(mol K) (298.15 K, low-temperature heat capacity)."], "structure": {"cell": {"a": 7.433, "b": 6.186, "c": 7.666, "beta": 104.49}, "sites": [["Sr", "2e", 0.1058, 0.25, 0.1495], ["Sr", "2e", 0.1325, 0.25, 0.6579], ["Bi", "2e", 0.617, 0.25, 0.0364], ["Bi", "2e", 0.6333, 0.25, 0.5256], ["O", "2e", 0.5162, 0.25, 0.7518], ["O", "4f", 0.1719, 0.5106, 0.4091], ["O", "4f", 0.1865, 0.5106, 0.9276]], "relaxed_in": "r²SCAN", "starting_structure": "a calculated one from the Materials Project"}, "ground_state": {"method": "r²SCAN", "program": "dft", "energy_above_hull_meV_per_atom": 0, "magnetic_order": "none"}, "notes_on_the_results": {"notes": ["The zone's boundary is listed only where a wave doubles the cell. The softest mode there has 72% of its kinetic energy on Bi and 19% on Sr, and moves the atoms mostly along c.", "The remaining notes are on the crystal's structure and ground state.", "Without spin–orbit coupling, a wide gap in r²SCAN of an oxide of Bi is typically within about 10% of the measured edge of absorption."]}, "run_times": {"this_property": ["r²SCAN single point (18 atoms, 64 k-points): 41 s on 4 vCPUs (AMD EPYC).", "r²SCAN single point, 136 runs: from 11 s (18 atoms, 64 k-points) to 42 s (36 atoms, 32 k-points) on 16 vCPUs (AMD EPYC), summing to 65 min.", "r²SCAN DFPT permittivity and Born charges with their ground state (18 atoms, 48 k-points, further k-points of its own for the field's response): 42 s on 16 vCPUs (AMD EPYC).", "phonopy, phonon spectrum and thermal properties from given force constants (18 atoms): 5 s on 4 vCPUs (AMD EPYC).", "phonopy, phonon density of states from given force constants (18 atoms): 5 s on 4 vCPUs (Intel Xeon).", "phonopy, phonon dispersion from given force constants (18 atoms): 2 s on 4 vCPUs (Intel Xeon).", "Together these used 18 vCPU-hours."]}}